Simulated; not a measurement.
{"formula": "CsNpSnSe3", "space_group": "P2_1/m", "property": "orbital make-up of the electronic states", "method": {"name": "r²SCAN+rVV10, with Löwdin's projections of the states", "program": "our DFT code", "known_error": "In our tests on 61 crystals, our DFT code and VASP agreed within 0.05 eV on a centre and 1 point on a share nine times in ten, but another choice of orbitals often changes a share by 10 to 60% of itself, and typically moves a centre by 0.1 eV, or by 0.3 for an early metal's d and 0.7 for a metal's p."}, "notes": ["Our DFT code projects the states on free atoms' orbitals, made orthogonal by Löwdin's method, and our own script averages over energy, so counts and shares are approximate.", "A shell's centre is the mean energy of the middle 80% of its filled states, over all its element's atoms, and its marks are the means around their 10% and 90% points. Its count includes its share of the bonds, so a formally empty shell has one too.", "Energies are from the valence-band top, and states are counted down to −12 eV, or −17 for Cs 5p, Np 6d, Sn 5s, Sn 5p and Se 4p. A shell may have gaps between its marks, so its centre is a mean and needn't be a level. Weight in a distant band can pull a mark far out, and the centre too.", "In reality the 5f states of Np are much changed by spin–orbit coupling and by correlation, which are left out, so their figures are only a rough guide.", "The shares of the highest filled and the lowest empty state are means over any states that are degenerate with them. Those within 0.3 eV can differ, since a flatter band nearby can outweigh that state.", "The rest of the states lies in shells that aren't named, such as most elements' outer s, or in no orbital, as between the atoms. Most metals' empty p shells aren't projected on, so their neighbours' counts and shares take in part of that weight.", "The empty d shell of Cs isn't projected on, so the other atoms' shares take in part of that weight.", "The d shell of Np is wide enough to take in part of the neighbours' states, so its weight in the filled states can be too high.", "These states are calculated without spin–orbit coupling, which would split Cs 5p, Se 4p and Sn 5p, and could mix or swap the make-up of the band edges.", "The remaining notes are on the crystal's structure and ground state.", "A partly filled 5f shell has several states in r²SCAN, and a calculation can end in one that is up to 0.1 eV per atom above the lowest, with another gap and another ranking of the magnetic orders.", "The ground state's moments on neptunium are the spins alone, without the orbital moments that spin–orbit coupling brings. The real moments on neptunium, and their order, may be quite different, or they may vanish.", "r²SCAN puts the filled 5f levels of neptunium too high and the empty ones too low, so the real gap may be much wider than r²SCAN's.", "The ground state's two gaps alone don't show whether spin–orbit coupling has inverted the bands.", "With spin–orbit coupling a gap in r²SCAN+rVV10 is usually too narrow, unless the bands are inverted, so it needn't be nearer the real one than the gap without.", "r²SCAN+rVV10 can choose the wrong magnetic order, or give one to a crystal that really has none."], "caution": "The crystal's structure or ground state is in some doubt; see the notes after the results.", "structure": {"cell": {"a": 9.194, "b": 4.243, "c": 11.608, "beta": 109.53}, "sites": [["Cs", "2e", 0.231, 0.25, 0.2704], ["Np", "2e", 0.6397, 0.25, 0.1534], ["Sn", "2e", 0.1367, 0.25, 0.5605], ["Se", "2e", 0.1194, 0.25, 0.7825], ["Se", "2e", 0.5921, 0.25, 0.8939], ["Se", "2e", 0.66, 0.25, 0.4165]], "relaxed_in": "r²SCAN+rVV10", "starting_structure": "a calculated one from the Alexandria database"}, "values": {"filled_shells": {"Cs 5p": {"electrons_per_atom": 6.0, "centre_eV": -9.59, "lower_mark_eV": -9.8, "upper_mark_eV": -9.4}, "Np 6d": {"electrons_per_atom": 1.9, "centre_eV": null, "lower_mark_eV": null, "upper_mark_eV": -2.2}, "Np 5f": {"electrons_per_atom": 4.2, "centre_eV": -0.7, "lower_mark_eV": -2.0, "upper_mark_eV": -0.3}, "Sn 5s": {"electrons_per_atom": 1.6, "centre_eV": -7.0, "lower_mark_eV": -10.9, "upper_mark_eV": -1.7}, "Sn 5p": {"electrons_per_atom": 2.0, "centre_eV": null, "lower_mark_eV": null, "upper_mark_eV": -2.0}, "Se 4p": {"electrons_per_atom": 4.6, "centre_eV": -3.07, "lower_mark_eV": -4.7, "upper_mark_eV": -2.0}}, "shares_within_0.3_eV_of_the_valence_band_top_percent": {"Np 5f": 77, "Se 4p": 18, "Np 6d": 2, "Sn 5p": 1, "the rest": 2}, "shares_within_0.3_eV_of_the_conduction_band_bottom_percent": {"Sn 5p": 49, "Se 4p": 17, "Sn 5s": 12, "Np 5f": 4, "Np 6d": 2, "the rest": 16}, "shares_of_the_highest_filled_state_percent": {"Np 5f": 75, "Se 4p": 23, "Np 6d": 1, "the rest": 1}, "shares_of_the_lowest_empty_state_percent": {"Sn 5p": 50, "Se 4p": 14, "Sn 5s": 11, "Np 5f": 2, "Np 6d": 1, "the rest": 22}, "other_spins_edge_below_the_valence_band_top_eV": 0.93, "other_spins_edge_above_the_conduction_band_bottom_eV": 0.06, "top_and_bottom_have_opposite_spins": true}, "ground_state": {"method": "r²SCAN+rVV10", "program": "our DFT code", "energy_above_hull_meV_per_atom": 20, "magnetic_order": "ferromagnetic", "kind_of_order_is_decided_in_this_method": false}, "notes_on_the_results": {"notes": ["Part of Np 6d lies far down, among the s bands, which pull its lower mark down to −13.1 eV, and can pull its centre too, which comes out at −4.46 eV, so neither is given as a value.", "Part of Sn 5p lies far down, among the s bands, which pull its lower mark down to −11.9 eV, and can pull its centre too, which comes out at −4.56 eV, so neither is given as a value.", "The highest energy at which Cs 5p holds most of the states is −9.30 eV, and the next band begins 0.80 eV above that.", "The remaining notes are on the crystal's structure and ground state.", "The magnetic order is undecided, since an order that lay near or below parallel spins in rougher runs has no final run on this structure."]}, "run_times": {"this_property": ["Our DFT code, r²SCAN+rVV10 single point with density of states (24 atoms, 48 k-points, 245-point k-mesh for the density of states, spin-polarised): 12 min on 16 vCPUs (Intel Xeon)."]}}